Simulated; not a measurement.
{"formula": "NdAlO3", "space_group": "Pm-3m", "property": "large polarons", "method": {"name": "r²SCAN, by Fröhlich's model and Feynman's solution of it, from the band masses, the Born charges and the vibrations at Γ", "program": "our DFT code", "known_error": "In our tests on six simple semiconductors and halides, the electrons' coupling lay within 20% of the value that follows from measurements in five (listed by Devreese, arXiv:cond-mat/0004497) and was half of it in CuCl (whose measured phonon we took from memory), and holes, edges of d or f bands and compounds of Pb, Bi or Po weren't tested; none of those tests used our PAW files with 4f in the core."}, "notes": ["With 4f held in the core, the band edges are those of the other electrons, and the real crystal may have a 4f level between them.", "Masses are in electron masses, at the polar phonons' energy from each band edge, and α is the Fröhlich coupling. The model leaves out short-range forces, which can trap a carrier whatever its α.", "The remaining notes are on the crystal's structure and ground state.", "A real form can lie above another if it is made at high pressure or temperature. DFT can also misrank two forms, as r²SCAN puts rutile above anatase, and hcp Co above bcc.", "Nd is calculated as trivalent, with its 4f electrons held in the core, so their moment and levels are left out. Its PAW file is pslibrary's, regenerated with an added f projector that was set by agreement with VASP.", "The gap in r²SCAN is usually too narrow, but the 4f levels that are left out, above all Pr's and Tb's, can really lie inside a wide gap, and make the real one narrower still."], "caution": "Some of these results are doubtful; see the notes after them.", "structure": {"cell": {"a": 3.746}, "sites": [["Nd", "1a", 0, 0, 0], ["Al", "1b", 0.5, 0.5, 0.5], ["O", "3c", 0, 0.5, 0.5]], "relaxed_in": "r²SCAN", "starting_structure": "a calculated one from the Materials Project"}, "values": {"electron_frohlich_coupling": 1.97, "electron_polaron_binding_meV": 131, "electron_polaron_mass_m_e": 0.61, "hole_frohlich_coupling": 3.16, "hole_polaron_binding_meV": 214, "hole_polaron_mass_m_e": 2.9, "mean_longitudinal_polar_phonon_meV": 65}, "ground_state": {"method": "r²SCAN", "program": "our DFT code", "energy_above_hull_meV_per_atom": 21, "magnetic_order_without_4f_moments": "none"}, "notes_on_the_results": {"notes": ["ε∞ is 4.39 and ε₀ is 46.1, and 1/ε∞ − 1/ε₀, as a mean over directions, is 0.206. The longitudinal polar modes that screen most lie between 33 and 97 meV.", "Electrons, at Γ: the conductivity mass is 0.42, and α uses ⟨√m⟩² = 0.42, over 2 bands. Summed over the polar modes, α is 1.97, and with a mean phonon of 65 meV the length √(ħ/2mω) is 11.9 Å. The polaron is bound by 131 meV, and its mass is 0.61. The bands' mixing, which is left out, would make the polaron heavier.", "Holes, at R: the conductivity mass is 1.5, and α uses ⟨√m⟩² = 1.1, over 3 bands. Summed over the polar modes, α is 3.16, and with a mean phonon of 65 meV the length √(ħ/2mω) is 7.4 Å. The polaron is bound by 214 meV, and its mass is 2.9. The bands' mixing, which is left out, would make the polaron heavier. By direction and band, the masses run from about 0.53 to 4.1 or more, so one mass stands for them only roughly.", "The remaining notes are on the crystal's structure and ground state.", "The crystal lies 21 meV per atom above another structure of this formula, one from the Materials Project in space group R-3c."]}, "run_times": {"this_property": ["Our DFT code, r²SCAN DFPT Γ-point phonons, permittivity and Born charges with their ground state (5 atoms, 256 k-points, 256-point k-mesh for the field's response in a reduced basis, 1,152-point k-mesh for the sum of the electric susceptibility): 1.8 min on 4 vCPUs (Intel Xeon).", "Our DFT code, r²SCAN single point with band energies, 2 runs (5 atoms, 256 k-points, bands at 49 k-points): 7 s each on 4 vCPUs (Intel Xeon).", "Together these used 8.1 vCPU-minutes."]}}